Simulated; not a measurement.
{"formula": "Mn2IrSi", "space_group": "I-4m2", "property": "magnetocrystalline anisotropy and orbital moments", "method": {"name": "r²SCAN with spin–orbit coupling, in the projected form, by second variation, summed by tetrahedra, without the spins' canting", "program": "dft", "known_error": "On 20 ferromagnetic metals in our tests, given their measured structures and orders, it had the measured easy direction for 16 and the anisotropy constant within a factor of two for 10, but another order can reverse its sign. r²SCAN has no unique form for spins that can tilt. On 60 random magnets with small cells, in the DFT code but with smearing, older PAW data and coarser k-meshes, the spin–orbit part in its multicollinear form, which we trust less, differed from the projected form's by a median of 21%, and had the other sign for 6."}, "notes": ["These values belong to the calculated collinear order, which may well not be the real one, and another order would have others.", "In the calculated order, spins are opposed in 3/4 of the Mn1–Mn2 pairs at 2.62 Å. An element's sites are numbered as they come in the structure. The real crystal's pattern can be another.", "With so heavy an element, second variation can be a third off a self-consistent result.", "The anisotropy is for 0 K, and includes the dipolar energy. We haven't tested the orbital moments against measurements.", "The remaining notes are on the crystal's structure and ground state.", "r²SCAN can give a metal moments that are too large, or that the real one lacks, and can choose the wrong order.", "r²SCAN's large moments on Mn made several metals' volumes over 5% too large in our tests."], "caution": "The crystal's structure or ground state is in some doubt; see the notes after the results.", "structure": {"cell": {"a": 3.867, "c": 7.065}, "sites": [["Mn", "2a", 0, 0, 0], ["Mn", "2c", 0, 0.5, 0.25], ["Ir", "2b", 0, 0, 0.5], ["Si", "2d", 0, 0.5, 0.75]], "relaxed_in": "r²SCAN", "starting_structure": "a calculated one from the Alexandria database"}, "values": {"anisotropy_constant_MJ_per_m3": 3.7, "anisotropy_energy_meV_per_magnetic_atom": 0.61, "easy_axis": "b", "hard_axis": "[1 0 −0.85]", "direction_is_clear_of_the_k_point_error": true, "orbital_moments_μB": {"spins along b": {"Mn1": 0.042, "Mn2": 0.051, "Ir": 0.028, "Si": -0.001}, "spins along [1 0 0.35]": {"Mn1": 0.038, "Mn2": 0.046, "Ir": 0.004, "Si": -0.002}}}, "ground_state": {"method": "r²SCAN", "program": "dft", "energy_above_hull_meV_per_atom": 100, "magnetic_order": "antiferromagnetic", "kind_of_order_is_decided_in_this_method": false}, "notes_on_the_results": {"notes": ["Spin–orbit coupling is added to the collinear state by second variation. In r²SCAN the spin moments within atomic spheres are Mn1 ±3.33, Mn2 ±3.49, Ir ±0.13, Si ±0.03 μB.", "The easiest direction is b. Spins along [1 0 0.35] cost 0.61 meV per magnetic atom more, and along [1 0 −0.85], the hardest, 2.35. The barrier between the first two is K = 3.70 MJ/m³, to within about 0.17 from the k-points and how they are summed. The order has less symmetry than the crystal, and this is for the domain whose spins are reversed by the shortest step along a and kept by that along b.", "In meV per magnetic atom, the energy along [1 0 0.35] less that along b is made of +0.61 from spin–orbit coupling in second variation with smearing, +0.03 from removing the smearing and −0.04 from the dipolar fields between the atoms (without a sample's shape). Half the change in each element's spin–orbit energy is Mn −0.03, Ir +0.59, Si +0.00. That splits what two elements cause together equally between them, and would add up to the first part if second order were exact.", "Orbital moments are means over a site's atoms, projected on orthogonalised (Löwdin) atomic orbitals, in second variation, and positive where parallel to the atom's spin.", "The dipolar part is summed over the spin density of the run without spin–orbit coupling. It leaves out each atom's field on itself, taking an atom to be all the points that lie nearest to it.", "In its projected form, r²SCAN sees the spin density only along the direction that is being tested, so a tilt of the spins away from that direction has no exchange field. Symmetry lets the spins cant when they lie along some of these directions. The projected form leaves out the energy of that canting, which can exceed the whole anisotropy, and reverse its sign.", "The finest k-mesh has 3,600 points. The directions' energies are summed on it by tetrahedra, which have no smearing but converge more slowly with the k-mesh. The density, the spin and orbital moments and the elements' shares have a Gaussian smearing of 0.1 eV. The PAW data and the cutoff, of 627 eV, are the defaults of the DFT code.", "The remaining notes are on the crystal's structure and ground state.", "The magnetic order is undecided, since the lowest states are too close to rank with confidence.", "In its magnetic order, a distortion strains the crystal by up to 1.9% and shifts atoms by up to 0.05 Å, which is averaged out in the structure that is given."]}, "run_times": {"this_property": ["r²SCAN single point (8 atoms, 450 k-points, spin-polarised): 33 s on 8 vCPUs (Intel Xeon).", "NumPy and SciPy, dipolar sum over the spin density: 3 s on 8 vCPUs (Intel Xeon).", "r²SCAN single point with force-theorem magnetic anisotropy, continued from the converged state (8 atoms, 450 k-points, 3,600-point k-mesh for the non-self-consistent bands, spin-polarised): 10 min on 8 vCPUs (Intel Xeon).", "Together these used 87 vCPU-minutes."]}}